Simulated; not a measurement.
{"formula": "TiCoPtGa", "space_group": "F-43m", "property": "relaxed structure and formation energy", "method": {"name": "r²SCAN", "program": "dft", "known_error": "On magnetic metals in our tests, it missed measured formation enthalpies by 0.08 eV per atom and volumes by 2% on average. Its competing phases and elements may have used any of our builds. Put on one zero, their energies agreed within 0.13 meV per atom in nine of ten, but about one magnetic run in fifty ended in another state."}, "notes": ["A learned potential took the relaxation's first steps, and DFT finished it. No distortion of lower symmetry was looked for, except any that an order of spins or orbitals brings, so the crystal may be unstable against one.", "The values with spin–orbit coupling rest on a further run, with no atom moved and the spins started along c. All the others leave it out.", "The hull is built from a list of measured and predicted phases of these elements, in the same method. Most of those were relaxed by a learned potential and then loosely by DFT, which in a few left the potential's cell as it was.", "In our tests the cohesive energies of 22 transition metals missed by 0.4 eV per atom on average, and a compound carries its elements' errors in proportion.", "The states at the Fermi level are averaged over about 0.1 eV.", "Our list of phases has no other structure of this formula, so none was compared.", "r²SCAN puts the magnetic metals Cr, Fe and Co too low in energy beside many of their compounds, so one that has been made can seem unstable, most of all where that element is among its competing phases. In our tests, the formation energies of CoSb, Co₂P, Zr₂Co, HfCo₂, FeGe, FeSi and Cr₃Si lay about 0.1 to 0.2 eV per atom above measured ones, but those of Pt's alloys with Cr or Fe (CrPt₃, FePt, FePt₃ and Fe₃Pt) lay about as far below.", "r²SCAN can give a metal moments that are too large, or that the real one lacks, and can choose the wrong order."], "caution": "Some of these results are doubtful; see the notes after them.", "structure": {"cell": {"a": 6.072}, "sites": [["Ti", "4a", 0, 0, 0], ["Co", "4c", 0.25, 0.25, 0.25], ["Pt", "4d", 0.75, 0.75, 0.75], ["Ga", "4b", 0.5, 0.5, 0.5]], "relaxed_in": "r²SCAN", "before_relaxation": {"source": "a calculated one from the Alexandria database", "space_group": "I-4m2", "cell": {"a": 3.916, "c": 7.239}, "sites": [["Ti", "2a", 0, 0, 0], ["Co", "2c", 0, 0.5, 0.25], ["Pt", "2d", 0, 0.5, 0.75], ["Ga", "2b", 0, 0, 0.5]]}}, "values": {"formation_energy_eV_per_atom": -0.723, "energy_above_hull_meV_per_atom": 0, "cohesive_energy_eV_per_atom": 5.21, "band_gap_eV": 0.0, "states_at_fermi_level_per_eV_per_atom": 0.18, "unenhanced_sommerfeld_coefficient_mJ_per_K2_per_mol_of_atoms": 0.42, "density_g_per_cm3": 11.03, "volume_Å3_per_atom": 13.99, "magnetic_order": "ferromagnetic", "kind_of_order_is_decided_in_this_method": true, "net_moment_μB_per_formula_unit": 2.0, "formation_energy_with_spin_orbit_eV_per_atom": -0.718, "band_gap_with_spin_orbit_eV": 0.0, "states_at_fermi_level_with_spin_orbit_per_eV_per_atom": 0.17, "dimensions_of_bonding": 3, "is_polar": false, "nearest_neighbours_Å": {"Co–Ga": 2.63, "Ti–Pt": 2.63}, "neighbours": {"Ti": "4 Pt at 2.63 Å, 4 Co at 2.63 Å and 6 Ga at 3.04 Å", "Co": "4 Ga at 2.63 Å, 4 Ti at 2.63 Å and 6 Pt at 3.04 Å", "Pt": "4 Ti at 2.63 Å, 4 Ga at 2.63 Å and 6 Co at 3.04 Å", "Ga": "4 Co at 2.63 Å, 4 Pt at 2.63 Å and 6 Ti at 3.04 Å"}, "lowest_mixture_of_other_formulas": [{"formula": "Co2TiGa", "space_group": "Fm-3m", "share_of_atoms": 0.5, "formation_energy_eV_per_atom": -0.509, "structure_is_from": "the Materials Project"}, {"formula": "Pt2TiGa", "space_group": "P6_3/mmc", "share_of_atoms": 0.5, "formation_energy_eV_per_atom": -0.897, "structure_is_from": "Alexandria"}], "energy_above_that_mixture_meV_per_atom": -20}, "notes_on_the_results": {"notes": ["The crystal's relaxation moved far from the starting structure.", "The crystal's relaxation began in space group I-4m2 with 4 atoms in the primitive cell, and ended within 0.03 Å of the higher symmetry of space group F-43m.", "The formation energy is relative to ω-Ti (lower in r²SCAN than its usual form), ferromagnetic fcc Co (lower in r²SCAN than its usual form), fcc Pt and α-Ga.", "It has no gap, as the valence and conduction bands overlap, by at least 0.42 eV.", "With spin–orbit coupling it has no gap, as the valence and conduction bands, of both spins together, overlap by at least 0.37 eV. Without it there is none, as they overlap by at least 0.42 eV. The two overlaps come from different k-points, so a change in them needn't all be the coupling's."]}, "run_times": {"relaxation_and_ground_state": ["The learned potential PET-OMat, first guess at the structure, which DFT may not use (4 atoms): 7 s on 4 vCPUs (AMD EPYC).", "r²SCAN single point, 15 runs: from 6 s (4 atoms, 600 k-points, light settings) to 70 s (8 atoms, 300 k-points, spin-polarised, light settings) on 4 vCPUs (AMD EPYC), summing to 5.5 min.", "r²SCAN relaxation (4 atoms, 800 k-points, spin-polarised, 5 steps): 25 s on 4 vCPUs (AMD EPYC).", "r²SCAN relaxation, 9 runs: from 14 s (8 atoms, 360 k-points, spin-polarised, 4 steps) to 60 s (8 atoms, 2,304 k-points, spin-polarised, 6 steps) on 16 vCPUs (AMD EPYC), summing to 3.8 min.", "r²SCAN single point with band energies, 2 runs (4 atoms, 4,608 k-points, spin-polarised): 24 s (bands at 307 k-points) and 33 s (bands at 1,064 k-points) on 16 vCPUs.", "r²SCAN single point with band energies, 2 runs (4 atoms, 4,608 k-points, spin-polarised): 46 s (bands at 24 k-points) and 46 s (bands at 3 k-points) on 4 vCPUs (AMD EPYC).", "r²SCAN single point with density of states (4 atoms, 14×14×14 k-mesh, spin-polarised): 40 s on 4 vCPUs (AMD EPYC).", "r²SCAN+SOC single point with density of states (4 atoms, 14×14×14 k-mesh): 66 s on 16 vCPUs (AMD EPYC).", "r²SCAN+SOC single point with band energies (4 atoms, 14×14×14 k-mesh, bands at 15 k-points): 64 s on 16 vCPUs (AMD EPYC).", "Together these used 2.4 vCPU-hours."]}}